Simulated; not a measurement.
{"formula": "Pd8SnGe2", "space_group": "C2/m", "property": "electric field gradients and quadrupole couplings", "method": {"name": "r²SCAN", "program": "our DFT code", "known_error": "In our tests on 74 crystals, 83 quadrupole couplings of various elements lay typically 10% from the measured ones, and within 25% four times in five, though small ones can be far off."}, "notes": ["The gradients are for atoms at rest. Vzz is the tensor's principal value of largest size. A coupling is the size of eQVzz/h, for the isotope's tabulated quadrupole moment Q (Stone, IAEA, INDC(NDS)-0833, 2021). A site's number counts its element's sites in the structure's order.", "Spin–orbit coupling is left out, which can move the gradients at and beside Sn. In our tests it moved some heavy elements' by next to nothing, and Bi's in Bi₂Se₃ by over half."], "caution": "Some of these results are doubtful; see the notes after them.", "structure": {"cell": {"a": 14.549, "b": 4.029, "c": 6.294, "beta": 111.43}, "sites": [["Pd", "4i", 0.0958, 0, 0.4715], ["Pd", "4i", 0.1758, 0, 0.9478], ["Pd", "4i", 0.3141, 0, 0.7158], ["Pd", "4i", 0.4672, 0, 0.2466], ["Sn", "2a", 0, 0, 0], ["Ge", "4i", 0.3106, 0, 0.319]], "relaxed_in": "r²SCAN", "starting_structure": "a calculated one from the Alexandria database"}, "values": {"sites": {"Pd1": {"Vzz_1e21_V_per_m2": -2.53, "asymmetry": 0.11, "isotope": "105Pd", "quadrupole_coupling_size_MHz": 40.4, "highest_NQR_line_MHz": 12.1}, "Pd2": {"Vzz_1e21_V_per_m2": 1.48, "asymmetry": 0.71, "isotope": "105Pd", "quadrupole_coupling_size_MHz": 23.6, "highest_NQR_line_MHz": 6.54}, "Pd3": {"Vzz_1e21_V_per_m2": -3.0, "asymmetry": 0.23, "isotope": "105Pd", "quadrupole_coupling_size_MHz": 47.9, "highest_NQR_line_MHz": 14.2}, "Pd4": {"Vzz_1e21_V_per_m2": 5.92, "asymmetry": 0.11, "isotope": "105Pd", "quadrupole_coupling_size_MHz": 94.5, "highest_NQR_line_MHz": 28.3}, "Sn": {"Vzz_1e21_V_per_m2": -10.6, "asymmetry": 0.43}, "Ge": {"Vzz_1e21_V_per_m2": -3.29, "asymmetry": 0.93, "Vzz_axis": "towards a neighbouring Pd", "isotope": "73Ge", "quadrupole_coupling_size_MHz": 15.6, "highest_NQR_line_MHz": 2.41}}}, "ground_state": {"method": "r²SCAN", "program": "our DFT code", "energy_above_hull_meV_per_atom": 34, "magnetic_order": "none"}, "notes_on_the_results": {"notes": ["By Löwdin's projections, Ge's p orbital along the axis of Vzz holds 0.95 electrons, and the two across it 0.90 each on average. These counts move charge from anions to cations, so they compare only between sites with like neighbours, and to about 0.03 electron. In our tests an imbalance of under 0.2 electron followed the gradient poorly.", "The gradient at Pd1, Pd2, Pd3 and Pd4 is what is left of large parts that cancel. In our repeats of gradients over 0.3 × 10²¹ V/m² that passed our other checks, our DFT code's and VASP's sizes differed by over a quarter at 3 of 36 sites of Pd and 12 of 55 of Pt.", "At Pd1, Pd2, Pd3, Pd4 and Sn, a coarser mesh of k-points may change the gradient by up to a quarter, or by 0.04 × 10²¹ V/m² where it is small.", "Where the asymmetry is near 1, Vzz's sign and axis say little."]}, "run_times": {"this_property": ["Our DFT code, r²SCAN single point with electric field gradients, 2 runs (11 atoms): 13 s (512 k-points) and 42 s (1,250 k-points) on 16 vCPUs.", "Our DFT code, r²SCAN single point (11 atoms, 512 k-points): 23 s on 16 vCPUs (AMD EPYC).", "Together these used 21 vCPU-minutes."]}}